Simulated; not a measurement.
{"formula": "Ho2Pt", "space_group": "Pnma", "property": "plasma frequency and Fermi velocity", "method": {"name": "r²SCAN", "program": "Our DFT code and BoltzTraP2 26.3.1", "known_error": "In our tests on 28 metals, its plasma frequencies missed the measured ones by 13% in the median and were mostly too high, most of all in the magnets Fe and FeSn, at 1.7 and 2.6 times the measured."}, "notes": ["BoltzTraP2 interpolated the bands from 2128 irreducible k-points. The sums over the Fermi surface are at 300 K, without spin–orbit coupling. The plasma frequency is Drude's, unscreened. All electrons are taken to have one mean free path λ, which isn't calculated. Correlations that make electrons heavier are left out.", "The remaining notes are on the crystal's structure and ground state.", "Ho is calculated as trivalent, with its 4f electrons held in the core, so their moment and levels are left out. Its PAW file is pslibrary's, regenerated with an added f projector that was set by agreement with VASP.", "The ground state's values with spin–orbit coupling are our DFT code's without it, plus the changes that VASP finds in r²SCAN, since our DFT code can't add it with our PAW files that hold 4f electrons in the core."], "values": {"plasma_frequency_eV": 2.65, "rms_fermi_velocity_1e5_m_per_s": 2.73, "resistivity_times_mean_free_path_1e-16_ohm_m2": 20.5, "lowest_plasma_frequency_eV": 1.94, "highest_plasma_frequency_eV": 3.2, "resistivity_times_mean_free_path_along_best_axis_1e-16_ohm_m2": 14.1, "resistivity_times_mean_free_path_along_worst_axis_1e-16_ohm_m2": 34.6}, "structure": {"cell": {"a": 7.062, "b": 4.743, "c": 8.697}, "sites": [["Ho", "4c", 0.0084, 0.25, 0.1673], ["Ho", "4c", 0.1436, 0.25, 0.5817], ["Pt", "4c", 0.2412, 0.25, 0.9085]], "relaxed_in": "r²SCAN", "starting_structure": "a calculated one from the Materials Project"}, "ground_state": {"method": "r²SCAN", "program": "our DFT code", "energy_above_hull_meV_per_atom": 0, "magnetic_order_without_4f_moments": "none"}, "notes_on_the_results": {"notes": ["The plasma frequency is 3.20 eV along b, 2.67 along c and 1.94 along a, with a root mean square of 2.65. On their own k-mesh, these sums have 0.88 states per eV and atom at the Fermi level.", "The resistivity times λ is 14.1 × 10⁻¹⁶ Ω m² along b, 21.5 along c and 34.6 along a, with a harmonic mean of 20.5."]}, "run_times": {"this_property": ["Our DFT code, r²SCAN single point with band energies, 10 runs (12 atoms, 144 k-points): from 14 s (bands at 60 k-points) to 50 s (bands at 1,064 k-points) on 16 vCPUs (AMD EPYC), summing to 5.1 min.", "BoltzTraP2, band interpolation and Boltzmann transport, 5 runs (12 atoms, 8 bands): from 2 s (60 irreducible k-points) to 22 s (2,128 irreducible k-points) on 4 vCPUs (AMD EPYC), summing to 35 s.", "Together these used 84 vCPU-minutes."]}}